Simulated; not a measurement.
{"formula": "Cr2GaC", "space_group": "P6_3/mmc", "property": "vacancy", "of": {"defect": "Cr vacancy", "charge": 0}, "method": {"name": "r²SCAN supercell, relaxed in a fixed cell", "program": "dft", "known_error": "In 25 pure metals the vacancy's energy was 0.3 eV from the measured one on average and up to 1.1 eV off; no alloy or metallic compound was checked, and of magnetic compounds only two oxides, whose O vacancies were 0.3 and 0.9 eV too high."}, "notes": ["It is in an antiferromagnetic supercell of 96 atoms that repeats every 10.3 Å.", "In the compound the chemical potential of Cr is at most its element's, and wherever it is lower, the vacancy costs less by as much.", "The remaining notes are on the crystal's structure and ground state.", "r²SCAN can give a metal moments that are too large, or that the real one lacks, and can choose the wrong order."], "values": {"formation_energy_with_its_atom_put_in_its_element_eV": 2.24, "the_same_with_no_atom_moved_eV": 2.56, "element_as": "antiferromagnetic bcc Cr (space group Im-3m)", "change_of_net_moment_muB": 2.6}, "structure": {"cell": {"a": 2.963, "c": 12.474}, "sites": [["Cr", "4f", "1/3", "2/3", 0.5834], ["Ga", "2c", "1/3", "2/3", 0.25], ["C", "2a", 0, 0, 0]], "relaxed_in": "r²SCAN", "starting_structure": "a calculated one from the Materials Project"}, "ground_state": {"method": "r²SCAN", "program": "dft", "energy_above_hull_meV_per_atom": 0, "magnetic_order": "antiferromagnetic"}, "notes_on_the_results": {"notes": ["Relaxing moves the nearest atoms: 3 C by 0.04 Å outwards on average.", "A learned potential (PET-OMat) gave DFT its first guess, and found no other low minimum by pushing the atoms around this vacancy."]}, "run_times": {"this_property": ["The learned potential PET-OMat, relaxations of a supercell with a vacancy (95 atoms, 1 defect position): 37 s on 16 vCPUs (AMD EPYC).", "r²SCAN relaxation in a fixed cell, 2 runs (3×3×3 k-mesh, spin-polarised): 22 min (96 atoms, 4 steps) and 41 min (95 atoms, 5 steps) on 16 vCPUs.", "r²SCAN single point, 2 runs (spin-polarised): 19 s (8 atoms, 2,160 k-points) and 5.2 min (95 atoms, 3×3×3 k-mesh) on 16 vCPUs (AMD EPYC).", "r²SCAN single point (8 atoms, 324 k-points, spin-polarised): 34 s on 4 vCPUs (AMD EPYC).", "r²SCAN single point (95 atoms, 180 k-points, spin-polarised): 26 min on 32 vCPUs (Intel Xeon).", "Together these used 32 vCPU-hours.", "Its runs, timed or not, include those on the perfect crystal, but not any shared ones behind its element's energy."]}}